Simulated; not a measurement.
{"formula": "BaGd2PtO5", "space_group": "P4/mbm", "property": "phonon spectrum", "method": {"name": "harmonic phonons by finite displacements in r²SCAN", "program": "The DFT code for the forces and phonopy 4.13 for the interpolation, with our own scripts for the force constants and sums", "known_error": "In our tests of r²SCAN on magnetic insulators, mostly with a U, the highest optical frequency at Γ, without any longitudinal shift, was typically 1% from the measured one and at worst 35% (17 crystals), and the entropy, which lacks the spins' part, up to 22% too low (4)."}, "notes": ["The force constants are from frozen waves at 6 distinct wavevectors, on a superlattice that is at least 11 Å across.", "The LO–TO splitting is from Born charges and ε∞ found by perturbation theory with PBEsol, on the crystal as relaxed in PBEsol, so the longitudinal modes and the highest frequency are less sure than the rest.", "The sums over the modes are given whether or not the crystal survives to each temperature, and leave out anharmonicity, thermal expansion and the spins' part.", "An instability between the calculated wavevectors could be missed, as could a weak one to a uniform strain.", "The Debye temperature is that of a Debye spectrum with the same mean frequency, and can lie far from the usual one, which rests on the sound waves.", "The dispersion's lines are in the reciprocal axes of the conventional cell, and run from Γ up to the wave that doubles the primitive cell. A point with * is interpolated, which is least sure for the lowest branches, and can make a real mode imaginary. At ζ = 0 the longitudinal modes have their shift for that direction.", "The values leave out spin–orbit coupling.", "The remaining notes are on the crystal's structure and ground state.", "The gap in r²SCAN is typically 20 to 30% too narrow, by our tests.", "With spin–orbit coupling a gap in r²SCAN is usually too narrow, so it needn't be nearer the real one than the gap without.", "r²SCAN can choose the wrong magnetic order, or give one to a crystal that really has none."], "structure": {"cell": {"a": 6.627, "c": 5.905}, "sites": [["Ba", "2a", 0, 0, 0], ["Gd", "4h", 0.1743, 0.6743, 0.5], ["Pt", "2d", 0, 0.5, 0], ["O", "2b", 0, 0, 0.5], ["O", "8k", 0.3598, 0.8598, 0.2574]], "relaxed_in": "r²SCAN", "starting_structure": "a measured one from the Crystallography Open Database"}, "values": {"has_imaginary_modes": false, "highest_frequency_cm-1": 725, "optical_frequencies_at_gamma_cm-1": [69, 83, 83, 86, 86, 96, 96, 104, 111, 111, 111, 111, 130, 130, 136, 142, 148, 155, 165, 165, 168, 168, 180, 215, 215, 224, 224, 243, 243, 255, 273, 287, 309, 309, 325, 325, 354, 355, 360, 367, 380, 422, 422, 578, 590, 652, 652, 657, 657, 714, 725], "frequencies_at_zone_boundary_cm-1": {"X": [58, 58, 61, 61, 90, 90, 96, 96, 97, 97, 109, 109, 110, 110, 120, 120, 133, 133, 142, 142, 147, 147, 162, 162, 192, 192, 193, 193, 215, 215, 248, 248, 276, 276, 329, 329, 331, 331, 347, 347, 358, 358, 395, 395, 420, 420, 583, 583, 657, 657, 671, 671, 720, 720], "Z": [64, 64, 68, 68, 69, 69, 84, 84, 90, 99, 105, 105, 112, 118, 118, 135, 143, 143, 146, 148, 148, 149, 168, 168, 171, 175, 196, 220, 224, 224, 269, 269, 272, 282, 288, 288, 296, 316, 333, 333, 378, 380, 402, 407, 429, 429, 580, 580, 635, 688, 695, 695, 700, 713], "M": [67, 67, 80, 80, 84, 84, 86, 86, 104, 104, 109, 109, 111, 111, 112, 112, 120, 120, 144, 144, 152, 152, 165, 165, 169, 169, 172, 172, 182, 182, 280, 280, 308, 308, 320, 320, 340, 340, 348, 348, 356, 356, 363, 363, 453, 453, 584, 584, 652, 652, 656, 656, 725, 725], "A": [72, 72, 81, 81, 85, 85, 94, 94, 101, 101, 106, 106, 109, 109, 139, 139, 140, 140, 160, 160, 170, 170, 190, 190, 192, 192, 206, 206, 215, 215, 219, 219, 280, 280, 301, 301, 312, 312, 359, 359, 363, 363, 374, 374, 413, 413, 580, 580, 663, 663, 694, 694, 694, 694], "R": [75, 75, 75, 75, 81, 81, 86, 86, 103, 103, 111, 111, 113, 113, 126, 126, 136, 136, 147, 147, 162, 162, 177, 177, 191, 191, 211, 211, 217, 217, 261, 261, 269, 269, 284, 284, 309, 309, 366, 366, 368, 368, 384, 384, 418, 418, 581, 581, 655, 655, 696, 696, 701, 701]}, "dispersion_cm-1": {"(ζ, 0, 0)": {"ζ = 0": [0, 0, 0, 69, 83, 83, 86, 88, 96, 96, 104, 111, 111, 111, 120, 130, 136, 141, 147, 148, 155, 165, 165, 167, 169, 180, 215, 224, 224, 243, 243, 255, 272, 273, 287, 309, 315, 325, 354, 355, 360, 367, 380, 402, 422, 426, 578, 590, 652, 657, 657, 685, 714, 725], "ζ = 1/4*": [31, 35, 56, 72, 77, 85, 89, 93, 97, 98, 104, 109, 110, 111, 119, 125, 131, 144, 147, 148, 148, 157, 160, 171, 175, 181, 204, 216, 219, 221, 244, 255, 273, 280, 299, 318, 323, 337, 353, 356, 356, 359, 381, 405, 422, 422, 579, 588, 657, 657, 658, 681, 716, 724], "ζ = 1/2": [58, 58, 61, 61, 90, 90, 96, 96, 97, 97, 109, 109, 110, 110, 120, 120, 133, 133, 142, 142, 147, 147, 162, 162, 192, 192, 193, 193, 215, 215, 248, 248, 276, 276, 329, 329, 331, 331, 347, 347, 358, 358, 395, 395, 420, 420, 583, 583, 657, 657, 671, 671, 720, 720]}, "(ζ, ζ, 0)": {"ζ = 0": [0, 0, 0, 69, 83, 83, 86, 88, 96, 96, 104, 111, 111, 111, 120, 130, 136, 141, 147, 148, 155, 165, 165, 167, 169, 180, 215, 224, 224, 243, 243, 255, 272, 273, 287, 309, 315, 325, 354, 355, 360, 367, 380, 402, 422, 426, 578, 590, 652, 657, 657, 685, 714, 725], "ζ = 1/4*": [40, 42, 75, 75, 78, 85, 92, 93, 94, 104, 107, 110, 110, 111, 115, 123, 127, 140, 147, 147, 153, 156, 157, 169, 171, 174, 183, 200, 201, 211, 249, 271, 291, 291, 304, 325, 330, 346, 349, 352, 356, 357, 361, 401, 430, 436, 581, 587, 653, 657, 657, 675, 719, 725], "ζ = 1/2": [67, 67, 80, 80, 84, 84, 86, 86, 104, 104, 109, 109, 111, 111, 112, 112, 120, 120, 144, 144, 152, 152, 165, 165, 169, 169, 172, 172, 182, 182, 280, 280, 308, 308, 320, 320, 340, 340, 348, 348, 356, 356, 363, 363, 453, 453, 584, 584, 652, 652, 656, 656, 725, 725]}, "(0, 0, ζ)": {"ζ = 0": [0, 0, 0, 69, 83, 86, 86, 96, 96, 104, 111, 111, 111, 111, 112, 130, 130, 136, 141, 148, 155, 165, 165, 167, 167, 188, 215, 215, 224, 224, 243, 243, 255, 287, 299, 309, 309, 325, 325, 354, 360, 367, 380, 398, 422, 422, 578, 652, 652, 657, 657, 681, 714, 725], "ζ = 1/4*": [36, 36, 69, 74, 76, 82, 82, 92, 92, 104, 104, 109, 111, 114, 118, 118, 134, 134, 143, 148, 157, 157, 170, 180, 180, 185, 197, 197, 208, 221, 266, 271, 271, 289, 292, 295, 295, 329, 329, 332, 369, 375, 397, 399, 425, 425, 601, 606, 606, 686, 686, 689, 712, 715], "ζ = 1/2": [64, 64, 68, 68, 69, 69, 84, 84, 90, 99, 105, 105, 112, 118, 118, 135, 143, 143, 146, 148, 148, 149, 168, 168, 171, 175, 196, 220, 224, 224, 269, 269, 272, 282, 288, 288, 296, 316, 333, 333, 378, 380, 402, 407, 429, 429, 580, 580, 635, 688, 695, 695, 700, 713]}}, "density_of_states": {"bin_width_cm-1": 40, "percent_of_modes": [0, 7, 18, 13, 10, 6, 5, 7, 7, 6, 4, 0, 0, 0, 3, 3, 3, 6, 1]}, "mean_frequency_cm-1": 269, "mean_frequency_by_element_cm-1": {"Ba": 96, "Gd": 136, "Pt": 158, "O": 380}, "debye_temperature_of_the_mean_frequency_K": 517, "widest_gap_cm-1": 125, "branch_groups": [{"branches": 46, "range_cm-1": [0, 453], "kinetic_energy_percent": {"O": 48, "Gd": 26, "Ba": 13, "Pt": 12}}, {"branches": 8, "range_cm-1": [578, 725], "kinetic_energy_percent": {"O": 96}}], "zero_point_energy_meV_per_atom": 50.1, "vibrational_free_energy_meV_per_atom": {"50 K": 50, "100 K": 47, "200 K": 32, "298 K": 9, "600 K": -102, "1000 K": -307}, "vibrational_entropy_J_per_K_mol_atoms": {"50 K": 2.6, "100 K": 8.6, "200 K": 19.0, "298 K": 26.9, "600 K": 42.7, "1000 K": 55.0}, "isochoric_heat_capacity_J_per_K_mol_atoms": {"50 K": 5.5, "100 K": 11.9, "200 K": 18.2, "298 K": 21.0, "600 K": 23.7, "1000 K": 24.5}, "isochoric_specific_heat_at_298_K_J_per_g_K": 0.26, "mean_on_site_force_constant_N_per_m": {"Ba": 84, "Gd": 207, "Pt": 438, "O": 168}, "rms_displacement_along_one_axis_at_298_K_Å": {"Ba": 0.087, "Gd": 0.067, "Pt": 0.058, "O": 0.092}, "rms_displacement_along_one_axis_at_0_K_Å": {"Ba": 0.038, "Gd": 0.031, "Pt": 0.027, "O": 0.061}, "rms_displacement_by_axis_at_298_K_Å": {"Ba": {"c": 0.096, "perpendicular to c": 0.083}, "Gd": {"c": 0.069, "perpendicular to c": 0.066}, "Pt": {"c": 0.051, "perpendicular to c": 0.062}, "O": {"c": 0.087, "perpendicular to c": 0.095}}}, "ground_state": {"method": "r²SCAN", "program": "dft", "energy_above_hull_meV_per_atom": 0, "magnetic_order": "antiferromagnetic"}, "notes_on_the_results": {"notes": ["The optical frequencies at Γ are without the shift of the longitudinal modes, which takes none above the highest.", "The zone's boundary is listed only where a wave doubles the cell. The softest mode there has 39% of its kinetic energy on Gd, 39% on Ba and 15% on Pt, and moves the atoms mostly along c. Ba moves furthest.", "The forces are those of its calculated antiferromagnetic order at 0 K."]}, "run_times": {"this_property": ["r²SCAN single point (18 atoms, 64 k-points, spin-polarised): 32 s on 4 vCPUs (AMD EPYC).", "r²SCAN single point, 42 runs (spin-polarised): from 19 s (18 atoms, 64 k-points) to 75 s (36 atoms, 32 k-points) on 16 vCPUs (AMD EPYC), summing to 32 min.", "PBEsol single point, 2 runs (18 atoms, spin-polarised): 17 s (36 k-points) and 29 s (144 k-points) on 4 vCPUs (AMD EPYC).", "PBEsol relaxation (18 atoms, 36 k-points, spin-polarised, 6 steps): 28 s on 4 vCPUs (AMD EPYC).", "PBEsol single point with band energies, 2 runs (18 atoms, 144 k-points, spin-polarised): 18 s (bands at 36 k-points) and 24 s (bands at 65 k-points) on 16 vCPUs (AMD EPYC).", "PBEsol DFPT permittivity and Born charges with their ground state (18 atoms, 54 k-points, further k-points of its own for the field's response, spin-polarised): 80 s on 16 vCPUs (AMD EPYC).", "phonopy, phonon spectrum and thermal properties from given force constants (18 atoms): 2 s on 4 vCPUs (AMD EPYC).", "phonopy, phonon density of states from given force constants (18 atoms): 2 s on 4 vCPUs (AMD EPYC).", "phonopy, phonon dispersion from given force constants (18 atoms): 1 s on 4 vCPUs (AMD EPYC).", "Together these used 9.3 vCPU-hours."]}}